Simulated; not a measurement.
{"formula": "MnCo2ZnC", "space_group": "P4/mmm", "property": "optical response and colour of a metal", "method": {"name": "r²SCAN", "program": "dft", "known_error": "In our tests on 21 metals, its reflectance near 633 nm missed the measured one by 4 percentage points in the median, but by 19 to 28 in copper, TiN and AuAl₂, and in an earlier test by 38 in VN."}, "notes": ["The spectrum is that of independent particles, without local fields or spin–orbit coupling. The free electrons' damping isn't calculated, but taken as 0.1 eV. The transitions between bands are smeared by 0.1 eV, and their lifetimes, which would smooth peaks and dips, are left out.", "A reflectance is a flat surface's at normal incidence, and the colour is that of its mirror reflection in daylight. They and ε are means over polarisations. The film is free-standing and has that mean ε, and the sunlight is AM1.5G. The sphere is far smaller than the wavelength, and a value for a range is a mean over photon energy.", "These are the figures of the magnetic order that is given, and can change much with that order. The plasma energy and colour can be far off if the moments are false.", "The lowest plasmon is taken as the first energy at which ε₁ rises through zero with an ε₂ under 2, or under 5 if that zero is sharp. The strongest peak of energy loss can lie far higher. Over 8 eV ε₁ often grazes zero, so the plasmon can be many eV wide, and another zero could have counted. Its energy hasn't been tested against measurement.", "The remaining notes are on the crystal's structure and ground state.", "r²SCAN puts the magnetic metals Cr, Fe and Co too low in energy beside many of their compounds, so one that has been made can seem unstable, most of all where that element is among its competing phases.", "r²SCAN can give a metal moments that are too large, or that the real one lacks, and can choose the wrong order."], "values": {"unscreened_plasma_energy_of_free_electrons_eV": 4.21, "least_unscreened_plasma_energy_over_polarisations_eV": 3.3, "polarisation_of_plasmon_and_onset": "along c", "lowest_plasmon_eV": 16.5, "interband_onset_eV": null, "reflectance_percent": {"450 nm": 50, "550 nm": 49, "633 nm": 48, "650 nm": 48}, "permittivity_at_633_nm": {"ε1": 5.7, "ε2": 17}, "interband_ε2": {"0.5 eV": 35, "0.75 eV": 33, "1 eV": 25, "1.25 eV": 16, "1.5 eV": 14, "2 eV": 17, "3 eV": 11, "5 eV": 8.3}, "colour_CIELAB": {"L*": 75, "a*": 0, "b*": 0, "C*": 1}, "sunlight_absorbed_by_an_opaque_piece_percent": 47, "daylight_through_a_10_nm_film_percent": 27, "width_of_hyperbolic_range_eV": 0.0, "absorption_of_a_small_sphere_in_water_um2_per_um3": {"400 to 700 nm": 17, "700 to 1350 nm": 6.6}, "mean_interband_ε2_from_800_to_2500_nm": 24}, "structure": {"cell": {"a": 3.76, "c": 3.91}, "sites": [["Mn", "1a", 0, 0, 0], ["Co", "2e", 0, 0.5, 0.5], ["Zn", "1c", 0.5, 0.5, 0], ["C", "1b", 0, 0, 0.5]], "relaxed_in": "r²SCAN", "starting_structure": "a calculated one from the Alexandria database"}, "ground_state": {"method": "r²SCAN", "program": "dft", "energy_above_hull_meV_per_atom": 131, "magnetic_order": "ferromagnetic"}, "notes_on_the_results": {"notes": ["The free electrons' plasma energy is 4.21 eV (3.3 across c and 5.6 along c). The plasmon is given for light polarised along c, where the crystal conducts best. That polarisation's ε₁ first rises through zero at 2.00 eV, but with an ε₂ of 12 that is too damped to count as a plasmon. The lowest zero that is sharp, or has little loss, is the plasmon at 16.50 eV.", "Up to 8 eV, the mean ε₂ of the transitions between bands has local peaks of 18 at 2.1 eV and 9.9 at 6.1 eV. For light polarised along c, the ε₂ of the transitions between bands is already over 1 at 0.3 eV, the lowest energy that is looked at, so no onset is given. A clear window, in which it stays under 1 just above the plasmon, is looked for only where the plasmon lies under 5 eV.", "At 633 nm, by axis, ε is 8.8 + 20i across c and −0.58 + 12i along c. Depending on the polarisation, it reflects 49% across c and 46% along c, a contrast of 3 points.", "The absorption of a small sphere of it in water has no strong, clear peak between 0.5 and 5 eV, but rises to 48 μm² per μm³ by 5 eV. The sphere's plasmon needs ε₁ near −3.5 and a small ε₂.", "From 1.17 eV to 2.00 eV, ε₁ is negative for one polarisation and positive for another, and that is the widest of several such stretches. But to count as hyperbolic it has to be larger in size than ε₂ in both, and no such range is 0.05 eV wide. Within that stretch it comes nearest at 1.59 eV, where ε is 9.3 + 14i across c and −8.5 + 13i along c."]}, "run_times": {"this_property": ["r²SCAN single point with independent-particle optics (5 atoms, 1,600 k-points, 800-point k-mesh for the optics, 70 bands, k·p interpolation between the k-points, spin-polarised): 77 s on 4 vCPUs (AMD EPYC)."]}}